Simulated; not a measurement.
{"formula": "C7H14O2Cl2", "space_group": "P1", "property": "piezoelectric response", "method": {"name": "r²SCAN+rVV10, from the Berry phases and stresses of strained cells, the Born charges and the vibrations at Γ, at 0 K, with the response to a field in r²SCAN", "program": "dft", "known_error": "In our tests of r²SCAN on three crystals like wurtzite, d₃₃ was 2 to 20% from the measured one, and a soft crystal's coefficients, or those whose electrons' and atoms' parts largely cancel, can be much further off."}, "notes": ["The H nuclei's zero-point motion is left out, and can change the response greatly where a hydrogen bond is short or a group of atoms turns easily.", "The coefficients are the independent ones of one domain, in Voigt's notation, with x along a and y in the plane of a and b. e is for a held strain, and d for a free crystal. Both change sign in the inverted crystal.", "The remaining notes are on the crystal's structure and ground state.", "In a crystal of molecules, the gap in r²SCAN+rVV10 was typically 35 to 45% narrower than by G₀W₀ in our tests."], "caution": "Some of these results are doubtful; see the notes after them.", "structure": {"cell": {"a": 4.953, "b": 5.116, "c": 9.353, "alpha": 84.75, "beta": 81.39, "gamma": 84.91}, "sites": [["C", "1a", 0, 0, 0], ["C", "1a", -0.004, 0.752, 0.9241], ["C", "1a", 0.0878, 0.7878, 0.7621], ["C", "1a", 0.1437, 0.5294, 0.6904], ["C", "1a", 0.2196, 0.5711, 0.5265], ["C", "1a", 0.3085, 0.3187, 0.454], ["C", "1a", 0.342, 0.3577, 0.2903], ["H", "1a", 0.0409, 0.662, 0.4788], ["H", "1a", 0.1164, 0.5907, 0.9754], ["H", "1a", 0.1701, 0.1652, 0.4932], ["H", "1a", 0.1476, 0.4491, 0.2597], ["H", "1a", 0.2056, 0.0693, 0.9702], ["H", "1a", 0.2761, 0.8911, 0.7451], ["H", "1a", 0.2469, 0.0423, 0.2108], ["H", "1a", 0.3109, 0.4132, 0.7367], ["H", "1a", 0.3823, 0.7063, 0.4981], ["H", "1a", 0.5003, 0.4937, 0.2515], ["H", "1a", 0.758, 0.0028, 0.1871], ["H", "1a", 0.8515, 0.1516, 0.9621], ["H", "1a", 0.9326, 0.9163, 0.7125], ["H", "1a", 0.9628, 0.4159, 0.7148], ["O", "1a", 0.4159, 0.1198, 0.2228], ["O", "1a", 0.9524, 0.9555, 0.1534], ["Cl", "1a", 0.636, 0.1802, 0.5067], ["Cl", "1a", 0.6484, 0.6466, 0.9581]], "relaxed_in": "r²SCAN+rVV10", "starting_structure": "a measured one from the Crystallography Open Database"}, "values": {"largest_longitudinal_e_C_per_m2": 0.24, "largest_longitudinal_d_pC_per_N": null, "largest_shear_d_pC_per_N": null, "size_of_hydrostatic_d_pC_per_N": 6.2, "largest_longitudinal_g_mV_m_per_N": null, "largest_thickness_coupling_k2_percent": 6.5, "largest_shear_thickness_coupling_k2_percent": null, "largest_clamped_film_e31f_C_per_m2": 0.11, "largest_harvesting_figure_GPa": 0.45, "e_C_per_m2": {"e11": 0.19, "e12": 0.04, "e13": 0.07, "e14": 0.06, "e15": 0.0, "e16": -0.06, "e21": -0.07, "e22": -0.08, "e23": -0.04, "e24": 0.0, "e25": 0.0, "e26": 0.01, "e31": 0.0, "e32": -0.05, "e33": -0.07, "e34": -0.08, "e35": 0.04, "e36": 0.02}, "d_pC_per_N": null}, "ground_state": {"method": "r²SCAN+rVV10", "program": "dft", "energy_above_hull_meV_per_atom": 132, "magnetic_order": "none"}, "notes_on_the_results": {"notes": ["Elastic constants, with the atoms free and no field: C₁₁ = 32.4, C₁₂ = 6.7, C₁₃ = 11.8, C₂₂ = 19.4, C₂₃ = 14.3, C₃₃ = 42.8, C₄₄ = 13.6, C₅₅ = 5.8 and C₆₆ = 2.5 GPa, among others.", "The longitudinal e is largest in size along (x, y, z) = (−0.84, 0.43, 0.34), at −0.24 C/m². Of that, −0.04 comes from the electrons with the atoms held, and −0.20 from the atoms' shifts.", "A plate's most nearly longitudinal thickness vibration has a coupling k² of up to 6.5%, with the plate's normal along (x, y, z) = (−0.86, 0.50, 0.06). Along it, the static permittivity with the cell held is 2.8, and the stiffness against stretching is 27 GPa. A shear thickness vibration's k² is too unsure to count as a result, since a small error in the forces would change it by more than a quarter.", "In a film that its substrate holds in the plane, the transverse coefficient e₃₁,f, which is the charge on its faces for a stretch in the plane, is up to 0.11 C/m² in size, with the film's normal along (x, y, z) = (−0.67, −0.67, 0.30). With that normal, e₃₁,f is −0.11 C/m² for a stretch along (x, y, z) = (−0.40, 0.67, 0.62), against −0.03 for one across that. Of the −0.11, 0.00 comes from the electrons with the atoms held, and −0.11 from the atoms' shifts, to which the vibration at 283 cm⁻¹ (39% O, 38% C and 14% H, by kinetic energy) gives −0.08. The harvesting figure e₃₁,f²/ε is up to 0.45 GPa, with the normal along (x, y, z) = (−0.61, −0.71, 0.35), where the film's relative permittivity is 2.9.", "The strain coefficients d are too unsure to count one by one, since together they would change by more than a quarter with C₁₁, C₂₂, … C₆₆ each 1 GPa stiffer and the vibrations stiffer by their likely error. Most of that change comes from the elastic constants. So stiffened, the largest longitudinal d would be 9.3 pC/N, a plate's largest voltage coefficient g would be 349 mV m/N and the largest shear coefficient would be 13.8 pC/N. The hydrostatic coefficient, which is the polarisation that an equal pressure on all sides gives, is less sensitive, and is 6.2 pC/N in size.", "Those oversensitive figures came out as follows: the shear k² 4.9%, the largest longitudinal d 14.4 pC/N, a plate's largest g 526.1 mV m/N and the largest shear coefficient 28.9 pC/N.", "The remaining notes are on the crystal's structure and ground state.", "Its volume ends 5% smaller than in the measured structure from which it began. The calculation leaves out thermal and zero-point expansion."]}, "run_times": {"this_property": ["r²SCAN+rVV10 finite-difference Γ-point phonons with their ground state (25 atoms, 40 k-points): 7.3 min on 16 vCPUs (Intel Xeon).", "r²SCAN DFPT permittivity and Born charges with their ground state (25 atoms, 40 k-points, further k-points of its own for the field's response): 24 s on 16 vCPUs (Intel Xeon).", "r²SCAN+rVV10 single point with Berry-phase polarisation, 13 runs (25 atoms, 75 k-points): 5 to 10 s each on 16 vCPUs, summing to 98 s.", "Together these used 2.5 vCPU-hours."]}}